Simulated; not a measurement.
{"title": "Infrared bands before and after a step. Ligand exchange on a hydrogen-ended face, on Si(100)-(2×1), with one H on each dimer atom: MoO₂Cl₂ binds at Si–H and loses Cl as HCl", "sort": "ligand exchange on a hydrogen-ended face", "process": "Steps of this sort occur in a precursor's half-cycle of atomic layer deposition. These molecules and this surface are one of many combinations that were calculated for comparison, and need not be a working process.", "equation": "Si–H* + MoO₂Cl₂ → Si–MoO₂Cl* + HCl", "notation": "A star marks what is bound to the surface.", "surface": "Si(100)-(2×1), with one H on each dimer atom", "molecules": ["MoO₂Cl₂, dichlorodioxomolybdenum", "HCl, hydrogen chloride"], "series": [{"series": "on several surfaces: MoO₂Cl₂ binds at X–H and loses Cl as HCl", "what_changes": "the surface", "here": "Si(100)-(2×1), with one H on each dimer atom"}, {"series": "on Si(100)-(2×1), with one H on each dimer atom: a precursor of Mo binds at Si–H and loses Cl as HCl", "what_changes": "the rest of the precursor", "here": "MoO₂Cl₂"}], "method": {"structures": "The slab was cut from the bulk crystal, with 7 atomic layers and an H-capped back. The lowest 2 layers and their H are held. The cell has r²SCAN+rVV10's own lattice constants. This is the flat monohydride, whereas a wafer that was last cleaned in HF is rougher and richer in H. A learned potential (or in a few steps a rule) proposed the step's product, and r²SCAN+rVV10 in our DFT code relaxed it and the surface before the step. Lower forms may exist. The periodic cell is 10.87 by 10.87 Å at 90°, with about 10 Å of vacuum along z. For this record each method relaxed all but the 32 held atoms again, in that same cell, by our quasi-Newton optimiser on VASP's forces, to 0.015 eV/Å unless a doubt says otherwise.", "dft": "Plane-wave PAW DFT in VASP 6.6.1, with a cutoff of 520 eV, a 2×2 mesh of k-points shifted from Γ by 0.5 and 0.5 of a step, Gaussian smearing of 0.01 eV, a dipole correction, and no spin unless a note says so. A value is r²SCAN+rVV10's unless it names another method.", "vibrations": "Each method's force constants are from central differences of its forces, at ±0.03 Å, or ±0.015 Å for an H on C, N, O, F or another H. Only the atoms whose positions are listed move: the added and the reacting groups, some other groups whose bond to H the step stretches, shortens or turns, and some of the atoms that hold them. The others are held in place, and atoms that a translation of the slab relates share their constants.", "bands": "A band gathers nearby modes with one assignment, and gives their summed intensity and their mean wavenumber, weighted by the intensities of r²SCAN+rVV10's modes. Another method's modes, and those with every moving H replaced by D, are matched by overlap, and left out where that is poor. Modes under 300 cm⁻¹ aren't given, nor the slab's own, nor most that are dark because like groups move out of phase. A band's coupling is the kinetic energy that the held neighbours would have as free masses, as a share of its own. It's stated from 4%, where the band is less sure, and the band is left out from 8%, or from 30% for a ligand's own motion. Some that are given still lie among the slab's own phonons, and would mix with them.", "assignments": "Our code makes the assignments, by each bond's share of the potential energy and the bends' kinetic energies. Shares are rough for bends, and for bonds in a ring or a bridge, so a name with a share under half is unsure too. “On” lists a group's bonded neighbours, and a dash says nothing of a bond's order. Symmetric and antisymmetric compare a bridge's bonds to like atoms, and otherwise the like bonds of the atom that is named first. A skeletal bend changes the directions of the named atom's bonds to heavy atoms. Its share is scaled down above 1100 cm⁻¹, where such motion is mostly recoil. A force constant is the Cartesian one between the bond's two atoms, along the bond, and not a valence one.", "intensities": "An intensity is the usual double-harmonic one, per mole of cells, for only the named directions of the field. The normal one is from the slope of the whole cell's dipole, so it includes the slab's screening, and is that for a field in the vacuum. That slope is found from the forces in fields of ±0.1 V/Å. The in-plane one sums both directions, from PBEsol's Born charges by perturbation theory, with no dipole correction. These are rough on so few k-points, and what their sum misses zero by is taken off the slab's own heavy atoms. ", "anharmonicity": "“With anharmonicity” is an estimate for stretches of H, which takes each bond as a Morse oscillator whose exponent is from DFT's forces at ±0.06 Å, with one exponent for all of a carbon's H. It's rough for hydrogen-bonded groups."}, "known_errors": ["Against 31 measured bands of groups on semiconductors, r²SCAN+rVV10's wavenumbers (with anharmonicity for stretches of H, and otherwise harmonic) are a median 0.6% off, or 12 cm⁻¹, with 12 too high. 30 are within 6%, and the worst is 7% off. Of 23 differences of 20 cm⁻¹ or more between like bands, 23 have the right sign, and their median error is 30%. That passed our marks, which were a median of 2.5%, nine in ten within 6%, four signs in five, and differences to 50%.", "Intensities weren't checked on surfaces. In 21 measured bands of 8 small gases, r²SCAN+rVV10's are a median 18% off, and lie between 0.7 and 1.6 times the measured ones, which are themselves unsure by 10 to 20%.", "The former's intensities of over 10 km/mol changed by a median of under 1% (at most 87%).", "The former's intensities of over 10 km/mol changed by a median 3% (at most 25%).", "Wavenumbers are unscaled, and are for this one structure at rest, with its periodic images moving in phase. Overtones, Fermi resonances, line widths, temperature, other conformers and sites, and coupling to groups that are held are all left out."], "before_the_step": {"moving_atoms": "Si₂H₂", "modes_given": "6 of 12", "bands": [{"assignment": "Si–H stretch of SiH on three Si", "at": "Si52 Si55", "modes": 2, "harmonic_per_cm": {"r²SCAN+rVV10": 2156, "rev-vdW-DF2": 2081, "PBEsol": 2095}, "with_anharmonicity_per_cm": 2075, "harmonic_with_D_per_cm": 1551, "bond_Å": {"r²SCAN+rVV10": 1.493, "rev-vdW-DF2": 1.505, "PBEsol": 1.506}, "force_constant_eV_per_Å2": 16.1}, {"assignment": "bend of SiH on three Si", "at": "Si52 Si55", "modes": 4, "harmonic_per_cm": {"r²SCAN+rVV10": 619, "rev-vdW-DF2": 592, "PBEsol": 583}, "range_per_cm": [613, 621], "harmonic_with_D_per_cm": 458, "normal_intensity_km_per_mol": {"r²SCAN+rVV10": 0.5, "rev-vdW-DF2": 0.4, "PBEsol": 0.3}}], "agreement": "rev-vdW-DF2's wavenumbers lie a mean 3.9% below r²SCAN+rVV10's. PBEsol's wavenumbers lie a mean 4.3% below r²SCAN+rVV10's.", "positions_Å": "Si52 4.93 3.23 13.69; Si55 8.66 -0.51 13.69; H76 5.31 2.85 15.09; H79 8.28 -0.13 15.09"}, "after_the_step": {"moving_atoms": "MoSi₂HO₂Cl", "modes_given": "6 of 21", "bands": [{"assignment": "Si–H stretch of SiH on three Si", "at": "Si52", "modes": 1, "harmonic_per_cm": {"r²SCAN+rVV10": 2185, "rev-vdW-DF2": 2114, "PBEsol": 2115}, "with_anharmonicity_per_cm": 2107, "harmonic_with_D_per_cm": 1572, "bond_Å": {"r²SCAN+rVV10": 1.488, "rev-vdW-DF2": 1.5, "PBEsol": 1.503}, "force_constant_eV_per_Å2": 16.5}, {"assignment": "symmetric Mo–O stretch of O on Mo", "at": "O83", "modes": 1, "harmonic_per_cm": {"r²SCAN+rVV10": 1009, "rev-vdW-DF2": 975, "PBEsol": 994}, "harmonic_with_D_per_cm": 1009, "bond_Å": {"r²SCAN+rVV10": 1.686, "rev-vdW-DF2": 1.698, "PBEsol": 1.69}, "force_constant_eV_per_Å2": 49.1}, {"assignment": "antisymmetric Mo–O stretch of O on Mo", "at": "O82", "modes": 1, "harmonic_per_cm": {"r²SCAN+rVV10": 969, "rev-vdW-DF2": 939, "PBEsol": 964}, "harmonic_with_D_per_cm": 969, "bond_Å": {"r²SCAN+rVV10": 1.69, "rev-vdW-DF2": 1.703, "PBEsol": 1.69}, "force_constant_eV_per_Å2": 47.9}, {"assignment": "bend of SiH on three Si", "at": "Si52", "modes": 2, "harmonic_per_cm": {"r²SCAN+rVV10": 617, "rev-vdW-DF2": 591, "PBEsol": 581}, "range_per_cm": [611, 632], "harmonic_with_D_per_cm": 456, "normal_intensity_km_per_mol": {"r²SCAN+rVV10": 0.2, "rev-vdW-DF2": 0.2, "PBEsol": 0.2}}, {"assignment": "Mo–Cl stretch of Cl on Mo", "at": "Cl85", "mixed_with": "skeletal bend at Mo on Cl, two O and Si (16%)", "modes": 1, "harmonic_per_cm": {"r²SCAN+rVV10": 437, "rev-vdW-DF2": 424, "PBEsol": 435}, "harmonic_with_D_per_cm": 437, "bond_Å": {"r²SCAN+rVV10": 2.259, "rev-vdW-DF2": 2.266, "PBEsol": 2.252}, "force_constant_eV_per_Å2": 16.0}], "strongest_left_out_for_their_coupling": ["Mo–Si stretch of Si on Mo and three Si"], "agreement": "rev-vdW-DF2's wavenumbers lie a mean 3.4% below r²SCAN+rVV10's, and it agrees on the order of 2 of 2 pairs of bands 20 to 200 cm⁻¹ apart. PBEsol's wavenumbers lie a mean 2.3% below r²SCAN+rVV10's, and it agrees on the order of 2 of 2 pairs of bands 20 to 200 cm⁻¹ apart.", "positions_Å": "Si52 4.91 3.24 13.71; Si55 8.68 -0.51 13.64; H76 5.23 2.87 15.11; Mo81 7.92 0.62 15.80; O82 7.89 2.25 15.34; O83 9.18 0.36 16.89; Cl85 5.91 -0.14 16.48"}, "difference_spectrum": {"about": "r²SCAN+rVV10's harmonic spectrum of the moving groups alone, after the step less before, for a field along the normal, with Gaussian lines 20 cm⁻¹ wide at half height. These are its largest peaks above 1070 cm⁻¹ that come from the bands given, each as the km/mol of one line of the same height. A band that only shifts makes a loss beside a gain, though one of the two can be too low or too weak to be listed. Gases aren't included. Nor are any groups that were held, whose intensities can change by as much or more, as an adsorbate screens or turns them.", "peaks": [{"per_cm": 2186, "mostly": "Si–H stretch of SiH on three Si"}, {"per_cm": 2157, "mostly": "Si–H stretch of SiH on three Si"}], "held_groups": "By PBEsol's forces in fields of ±0.1 V/Å, and with each bond as a local mode, the held bonds' stretches' summed normal intensity goes from 82 to 33 km/mol for 6 Si–H."}, "notes": ["In PBEsol's structure after the step, bonds point up to 55° away from their directions in r²SCAN+rVV10's (most of all Mo81–Cl85), so the two methods' values are for different conformers."], "run_times": ["r²SCAN+rVV10 relaxation in VASP, after a rough warm-up in PBEsol, 2 runs (80 to 83 atoms): 353 to 624 s each on 32 vCPUs (AMD EPYC).", "r²SCAN+rVV10 force constants and dipole derivatives by finite differences in VASP, after a rough warm-up in PBEsol, 4 runs (80 to 83 atoms): 1,701 to 3,752 s each on 32 vCPUs (AMD EPYC, Intel Xeon).", "r²SCAN+rVV10 forces in two fields along the normal in VASP, after a rough warm-up in PBEsol, 2 runs (80 to 83 atoms): 317 to 604 s each on 32 vCPUs (AMD EPYC).", "rev-vdW-DF2 relaxation in VASP, after a rough warm-up in PBEsol, 2 runs (80 to 83 atoms): 439 to 684 s each on 16 vCPUs (AMD EPYC, Intel Xeon).", "rev-vdW-DF2 force constants and dipole derivatives by finite differences in VASP, after a rough warm-up in PBEsol, 3 runs (80 to 83 atoms): 1,225 to 7,954 s each on 16 vCPUs (AMD EPYC).", "rev-vdW-DF2 forces in two fields along the normal in VASP, after a rough warm-up in PBEsol, 2 runs (80 to 83 atoms): 659 to 817 s each on 16 vCPUs (Intel Xeon).", "PBEsol relaxation in VASP, after a rough warm-up in PBEsol, 2 runs (80 to 83 atoms): 270 to 5,238 s each on 16 vCPUs (AMD EPYC).", "PBEsol force constants and dipole derivatives by finite differences in VASP, after a rough warm-up in PBEsol, 3 runs (80 to 83 atoms): 850 to 5,320 s each on 16 vCPUs (AMD EPYC, Intel Xeon).", "PBEsol Born charges by perturbation theory in VASP, after a rough warm-up in PBEsol, 2 runs (80 to 83 atoms): 1,192 to 2,209 s each on 16 vCPUs (AMD EPYC, Intel Xeon).", "PBEsol forces in two fields along the normal in VASP, after a rough warm-up in PBEsol, 2 runs (80 to 83 atoms): 228 to 436 s each on 16 vCPUs (AMD EPYC, Intel Xeon)."]}